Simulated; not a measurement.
{"formula": "Cs2Li2HfS4", "space_group": "C2/m", "property": "Bader charges", "method": {"name": "r²SCAN, with Bader's analysis of the density", "program": "our DFT code", "known_error": "In our tests on over 100 crystals, our DFT code's and VASP's mean charges of an element differed by 0.01 e in the median, and by about 0.3 e at most, in perchlorates, where our DFT code's match a calculation with all the electrons."}, "notes": ["Sites are numbered by element in the order of the structure's list, and are given only where an element's atoms differ by 0.05 e or more.", "A Bader charge is not an oxidation state: in a salt it's usually smaller, and in an alloy it also counts how the atoms share the space.", "Our own script averages the atoms' charges, and gives any maximum of the density on a bond between two like atoms of a non-metal or metalloid to those atoms.", "The values leave out spin–orbit coupling.", "The remaining notes are on the crystal's structure and ground state.", "The gap in r²SCAN is typically 20 to 30% too narrow, by our tests."], "values": {"mean_charges_e": {"Cs": 0.79, "Li": 0.87, "Hf": 2.29, "S": -1.4}, "charges_of_unlike_sites_e": {"S1": -1.46, "S2": -1.34}, "mean_basin_volumes_Å3": {"Cs": 34.8, "Li": 3.4, "Hf": 12.8, "S": 32.2}}, "structure": {"cell": {"a": 14.686, "b": 3.948, "c": 7.915, "beta": 108.16}, "sites": [["Cs", "4i", 0.1399, 0, 0.5615], ["Li", "4i", 0.3212, 0, 0.0189], ["Hf", "2a", 0, 0, 0], ["S", "4i", 0.1817, 0, 0.1442], ["S", "4i", 0.4841, 0, 0.2076]], "relaxed_in": "r²SCAN", "starting_structure": "a calculated one from the Alexandria database"}, "ground_state": {"method": "r²SCAN", "program": "our DFT code", "energy_above_hull_meV_per_atom": 34, "magnetic_order": "none"}, "run_times": {"this_property": ["Our DFT code, r²SCAN single point with Bader charges (9 atoms, 200 k-points): 29 s on 4 vCPUs (Intel Xeon)."]}}